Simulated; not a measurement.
{"title": "A matched pair for the selective deposition of SiGe or Ge: Ge₂H₆, with no inhibitor, on bare Si and on HfO₂", "precursor": "Ge₂H₆ [digermane]", "series": ["Selective deposition: each precursor, with no inhibitor, on two surfaces. The first is bare Si(100), with buckled dimers (p(2×2)), and the second is amorphous HfO₂ with 6.7 OH per nm²", "Selective deposition: Ge₂H₆ [digermane], with no inhibitor, on two surfaces. The first is bare Si(100), with buckled dimers (p(2×2)), and the second is each member in turn"], "method": "Plane-wave PAW DFT, on periodic slabs. Learned potentials quenched any glass and proposed the poses and paths, and r²SCAN+rVV10 refined the lowest, so it gives the structures, bond lengths and charges. The other functionals' energies are single points on those structures, with hybrids only where the slab has a gap. A lower pose or path may exist, and only a few sorts of first reaction were searched.", "known_errors": "Such calculations failed our test of whether they predict a measured selectivity. A kinetic rule, which we fixed beforehand, turned their energies into a call of growth on one surface, on the other, or with no selectivity. It was right for 22 of 50 published cases (44%), where always saying “no selectivity” is right for 25. Of the 25 selective cases it got 6 and had 3 backwards, and it called 9 of the other 25 selective. Where all the functionals agreed it was right for 19 of 38. On 24 further cases it got 11, as does that same guess. This tests the slabs, the energies and that rule together, and says nothing of any one energy's accuracy. The simpler comparisons of rates that are given here weren't tested themselves, and neither they nor the methods' agreement should be read as a forecast of whether or where a film grows. Each surface is one small, ideal patch, which is taken to stay as it is. A rate is that of the most reactive site that was found, however scarce, so a face with few such sites can seem as reactive as one with many. Steps, grain boundaries, dirt, later reactions, the precursor's decomposition in the gas and the growth of nuclei are left out, so a ratio of first steps' rates isn't a film's selectivity. This method's transition states missed our check against measurements: r²SCAN+rVV10 put 18 of 19, mostly of small molecules on silicon and metals, lower against the gas than experiments do, and was off by 0.38 eV on average (76% of their mean size, or 3.7 decades in a rate at 250 °C), and rev-vdW-DF2 by 0.30 eV (59%). A second check judged r²SCAN+rVV10's mean errors by pass marks that we fixed beforehand. Its measurements are mostly of small molecules, and its desorptions mostly of weakly bound ones, near 200 K. The 55 free-energy barriers to desorption from metals were 22% off, mostly too high, which passes, but is no better than guessing one value for all (rev-vdW-DF2 was 30% off, mostly too low, and misses). Without Au and Ag r²SCAN+rVV10's error is 32%, which would miss. The 31 on bare oxides and graphite were 18% off, which passes (rev-vdW-DF2 was 29% off, and misses). The 20 prefactors of desorption were 1.5 decades off, mostly too high, which only just passes, but is no better than guessing one value for all. The 16 free-energy barriers to a first reaction on metals were 26% off, mostly too low, which misses (rev-vdW-DF2 was 26% off, mostly too low, and misses). The 14 free-energy barriers to a layer's decomposition on metals were 51% off, mostly too high, which misses, and is no better than guessing one value for all (rev-vdW-DF2 was 50% off, and misses). The worst was four times too high, in a perfect layer that left its fragments no free site, and 3 more layers gave no value. The 10 chances that a precursor reacts at a collision were 4.2 decades off, too high in 8, which misses, and is no better than guessing one value for all (rev-vdW-DF2 was 4.0 decades off, too high in 8, and misses). About half of those references are our estimates from the dose that saturates a face, whereas the calculation is for its best site. The 12 chances that H₂ or CH₄ reacts at a collision with a metal were 1.6 decades off, too high in 12, which passes (rev-vdW-DF2 was 1.0 decades off, too high in 10, and passes). The 43 full layers' densities were 27% off, which misses. On metals the outcome was right for 42 of 43 molecules that react on heating, and 18 of 27 that leave whole, which misses. Another 5 of its slowest cases hadn't ended. No rate was checked for a precursor of Mo, Ru or Hf, on a native oxide, or for any precursor on a layer.", "definitions": "Energies are electronic ones, in eV, with no zero-point term. A binding energy, a top and a reaction energy count from the surface and the molecule apart, and are negative where they lie lower. A reaction's top is its highest saddle, or what stands in for one, and its products may lie higher still. Its barrier is that top above the whole molecule's bound state, as it's given. No barrier was searched between that state and the gas or a path's start, so the desorption barrier is taken as the binding's size. A reaction's values are those of the site where its path was followed, and its product may lie lower at another. A table of the fastest reaction's rates takes each method's own fastest at each temperature. A star marks what is bound to the surface, and ·H a molecule or ligand that has taken up a hydrogen.", "rates": {"about": "Rates are by transition-state theory, from each named method's energies on r²SCAN+rVV10's structures, with a value for each temperature. The spread is the range of the methods' logarithms. rev-vdW-DF2 and optB88-vdW are close kin, so their agreement shows little. Gases are ideal, with their translation, rigid rotation, symmetry number and spin. Calculated vibrations are r²SCAN+rVV10's harmonic ones, of the whole molecule and of the surface's light atoms that it engages. A small imaginary one counts as real, and any under 50 cm⁻¹ is raised to that. Estimated vibrations come from a rule of ours, which turns a gas's rigid motions into soft vibrations and is fitted to calculated ones, so their prefactors are only typical ones. On 919 calculated states, most of them outside that fit, it misses the free energy's thermal part by 12% on average (about 13-fold in a rate at 280 °C), and by far more with bulky ligands, so it's shifted to match a like calculated state where there is one. Every site is taken to cover 0.2 nm², to match the calculated one, to ignore its neighbours and to trap each molecule that strikes it while it's empty. Desorption follows from that by detailed balance. “At once” marks a constant over kT/h, about 10¹³ s⁻¹, where this theory fails and no spread is given. A reaction's rate is how fast an unreacted site is converted for good, if that were its only reaction. A product can fall back until its by-product leaves, or until a further step uses it up, which is assumed to take a second. Only the time that a site spends unreacted is counted, so a rate can exceed that step's. The rate includes the wait for a molecule, so it can't exceed the collisions, and methods that all reach that limit may still differ on the barrier. Tunnelling, other conformers and a weakly bound molecule's free gliding are left out, so the spread isn't the whole error. These are single steps on an ideal face, and not rates of growth.", "celsius": [400, 500, 600], "pressures_Pa": {"precursor": 10}}, "surfaces": {"bare Si": {"is": "bare Si(100), with buckled dimers (p(2×2))", "note": "The p(2×2) buckling stands in for the real face's closely related c(4×2).", "slab's_band_edges_from_the_vacuum_eV": {"r²SCAN+rVV10": {"highest_filled": -5.35, "lowest_empty": -4.9}, "HSE06-D3(BJ)": {"highest_filled": -5.51, "lowest_empty": -4.7}}}, "HfO₂": {"is": "amorphous HfO₂ with 6.7 OH per nm²", "note": "This is one patch of 1.2 nm² of one glass, whose sites differ from each other and from other patches'.", "slab's_band_edges_from_the_vacuum_eV": {"r²SCAN+rVV10": {"highest_filled": -5.69, "lowest_empty": -1.4}, "HSE06-D3(BJ)": {"highest_filled": -6.39, "lowest_empty": -1.07}}}}, "precursor_on_the_clean_surfaces": {"bare Si": {"cell": "1.18 nm², 72 atoms before the gas, 2×2 k-points and 510 eV", "doubts": ["Scissions were searched for within a row of dimers. One across the trough between two rows is given only if a pose fell that way, and its top might be lower, as one molecule's was by 0.25 eV."], "whole_molecule": {"held_by": "one of its H, which bridges to the face's Si", "shortest_distances_Å": {"its H to the face's Si": 1.76}, "its_most_stretched_bond": "Ge–H, by 6%", "binding_energy_eV": {"r²SCAN+rVV10": -0.71, "rev-vdW-DF2": -0.67, "optB88-vdW": -0.77, "HSE06-D3(BJ)": -0.92, "spread": "0.25 eV (35%)"}, "vibrations": "calculated", "desorption": {"log10_prefactor_per_second_at_500_C": 15.6, "log10_rate_constant_per_second": {"r²SCAN+rVV10": [11.4, 11.9, 12.3], "rev-vdW-DF2": [11.6, 12.2, 12.6], "optB88-vdW": [10.9, 11.6, 12.0], "HSE06-D3(BJ)": [9.8, 10.6, 11.1], "spread": [1.8, 1.6, 1.5]}}}, "fastest_reaction_by_r²SCAN+rVV10_at_500_C": {"equation": "Ge₂H₆ → GeH₂(GeH₃)* + H*", "sort": "scission of its Ge–H bond", "lengths_at_its_top_Å": {"Ge–H, parting": 1.65, "Ge–Si, forming": 3.18, "H–Si, forming": 1.87}, "barrier_eV": {"r²SCAN+rVV10": 0.19, "rev-vdW-DF2": 0.2, "optB88-vdW": 0.23, "HSE06-D3(BJ)": 0.28, "spread": "0.09 eV (47%)"}, "top_eV": {"r²SCAN+rVV10": -0.52, "rev-vdW-DF2": -0.47, "optB88-vdW": -0.53, "HSE06-D3(BJ)": -0.64, "spread": "0.17 eV (33%)"}, "reaction_energy_eV": {"rev-vdW-DF2": -2.25, "optB88-vdW": -2.36, "HSE06-D3(BJ)": -2.56}, "vibrations": "calculated and estimated", "log10_prefactor_per_second_at_500_C": 14.1}, "other_reactions": [{"equation": "Ge₂H₆ → GeH₃* + GeH₃* (one of its paths)", "r²SCAN+rVV10": {"reaction_energy_eV": -2.58}, "notes_on_the_results": {"doubts": ["No path was found."]}}, {"equation": "Ge₂H₆ → GeH₃* + GeH₃* (one of its paths)", "doubts": ["Some of these results are doubtful; see the notes after them."], "r²SCAN+rVV10": {"top_eV": 0.0, "reaction_energy_eV": -2.58}, "notes_on_the_results": {"doubts": ["Another proposed path, which might be lower, came to nothing in DFT.", "Its reaction energy is that of a lower form of the product, to which no way was calculated."]}}]}, "HfO₂": {"cell": "1.19 nm², 105 atoms before the gas, 1×1 k-points and 540 eV", "whole_molecule": {"held_by": "no bond or hydrogen bond, going by distances", "shortest_distances_Å": {"its H to the face's Hf": 2.53}, "bader_charge_of_the_bound_molecule_e": 0.02, "binding_energy_eV": {"r²SCAN+rVV10": -0.62, "rev-vdW-DF2": -0.5, "optB88-vdW": -0.69, "HSE06-D3(BJ)": -0.82, "ωB97M-V": -0.68, "spread": "0.32 eV (52%)"}, "vibrations": "calculated", "desorption": {"log10_prefactor_per_second_at_500_C": 15.0, "log10_rate_constant_per_second": {"r²SCAN+rVV10": [11.5, 12.0, 12.3], "rev-vdW-DF2": [12.5, 12.8, 13.0], "optB88-vdW": [11.1, 11.6, 12.0], "HSE06-D3(BJ)": [10.1, 10.7, 11.2], "ωB97M-V": [11.1, 11.6, 12.0], "spread": [2.4, 2.1, 1.8]}}}, "fastest_reaction_by_r²SCAN+rVV10_at_500_C": {"equation": "O–H* + Ge₂H₆ → O–GeH₃* + GeH₄", "doubts": ["Its top is the highest structure on the lowest way through all that DFT's search calculated, and may be no true saddle.", "Some of these results are doubtful; see the notes after them."], "sort": "exchange of its GeH₃ with the face's O–H", "lengths_at_its_top_Å": {"O–H, parting": 0.96, "Ge–Ge, parting": 3.34, "H–Ge, forming": 5.02, "Ge–O, forming": 1.9}, "barrier_eV": {"r²SCAN+rVV10": 1.06, "rev-vdW-DF2": 0.99, "optB88-vdW": 1.02, "HSE06-D3(BJ)": 1.07, "ωB97M-V": 1.1, "spread": "0.11 eV (10%)"}, "top_eV": {"r²SCAN+rVV10": 0.43, "rev-vdW-DF2": 0.49, "optB88-vdW": 0.33, "HSE06-D3(BJ)": 0.24, "ωB97M-V": 0.41, "spread": "0.25 eV (58%)"}, "reaction_energy_with_the_by_product_in_the_gas_eV": {"r²SCAN+rVV10": 0.0, "rev-vdW-DF2": 0.09, "optB88-vdW": 0.0, "HSE06-D3(BJ)": 0.0, "ωB97M-V": 0.0, "spread": "0.09 eV"}, "desorption_barrier_of_the_by_product_eV": {"r²SCAN+rVV10": 0.43, "rev-vdW-DF2": 0.34, "optB88-vdW": 0.48, "HSE06-D3(BJ)": 0.56, "ωB97M-V": 0.5, "spread": "0.22 eV (51%)"}, "vibrations": "calculated", "log10_prefactor_per_second_at_500_C": 10.8, "notes_on_the_results": {"doubts": ["An approximate top stands in for its transition state, so its rate is rough.", "A stretch of that way, between two like minima, has no located saddle, and a higher one may lie there."]}}, "other_reactions": [{"equation": "Ge₂H₆ → Ge₂H₅* + H*, with the H going to the face's O", "doubts": ["Some of these results are doubtful; see the notes after them."], "r²SCAN+rVV10": {"top_eV": 0.03, "reaction_energy_eV": -0.27}, "notes_on_the_results": {"doubts": ["At 500 °C its product mostly falls back.", "Its reaction energy is that of a lower form of the product, to which no way was calculated."]}}, {"equation": "Ge₂H₆ → GeH₃* + GeH₃*", "doubts": ["Some of these results are doubtful; see the notes after them."], "r²SCAN+rVV10": {"top_eV": 0.47, "reaction_energy_eV": -0.02}, "notes_on_the_results": {"doubts": ["At 500 °C its product mostly falls back.", "Another proposed path, which might be lower, came to nothing in DFT.", "Its reaction energy is that of a lower form of the product, to which no way was calculated."]}}, {"equation": "Ge₂H₆ → GeH₂(GeH₃)* + H*", "doubts": ["Some of these results are doubtful; see the notes after them."], "r²SCAN+rVV10": {"top_eV": 0.81, "reaction_energy_eV": 0.78}, "notes_on_the_results": {"doubts": ["At 500 °C its product mostly falls back.", "Its product is only a shoulder just past the saddle, and no settled form of it was found."]}}]}}, "comparison": {"about": "These are calculated steps on ideal slabs, and no forecast of whether or where a film grows, even where the methods agree. A rule that we built on such steps called 22 of 50 published cases of selective deposition rightly (44%), where always saying “no selectivity” gets 25. What follows comes from the same states as the rates above. The precursor's uptake is how often an empty site gains it for at least a second. Where the bound molecule stays that long, every collision is assumed to count, less any that a calculated saddle before that state turns back. Otherwise it's the collisions times the chance of its likeliest reaction that leaves its central atom there. It has a range where a product can fall back or carry that atom off, or where the whole molecule, if it ignored its neighbours, would fill most sites but leaves within a second, as the further step that uses that state up takes a second or no time. Where r²SCAN+rVV10 has a by-product leave within that second, its calculated exit is the further step, and gives no range.", "log10_of_the_precursor's_uptake_on_bare Si_over_that_on_HfO₂": {"r²SCAN+rVV10": ["4.8 to 8.2", "4.4 to 7.5", "3.1 to 7.1"], "rev-vdW-DF2": ["5.6 to 8.5", "4.3 to 6.9", "2.5 to 7.3"], "optB88-vdW": ["4.9 to 7.4", "4.2 to 6.5", "2.6 to 6.5"], "HSE06-D3(BJ)": ["3.5 to 6.8", "3.4 to 6.4", "2.5 to 5.3"], "spread": [2.1, 1.1, 2.0]}, "at_500_C": "By r²SCAN+rVV10, on bare Si the precursor is taken up by reacting (Ge₂H₆ → GeH₂(GeH₃)* + H*), at about 10^4 s⁻¹. On HfO₂ the precursor is taken up by reacting (O–H* + Ge₂H₆ → O–GeH₃* + GeH₄), at very roughly 10^-4 s⁻¹, or at about 10^-1 s⁻¹ if the product of another path (Ge₂H₆ → Ge₂H₅* + H*, with the H going to the face's O), which can fall back, is used up at once. On HfO₂ the top is approximate, so the rate is rough. On HfO₂ part of that reaction's way has no calculated top, so the rate may be too high. Its calculated uptake is at least tenfold faster on bare Si by all 4 methods."}, "run_times": {"about": "Measured hours of all the calculations that this pair draws on, most of which other records share. A card is a GPU.", "programs": ["dft", "dft", "PET-MAD-S 1.6.0", "simple-dftd3 1.7"], "r²SCAN+rVV10": {"core_hours": 244.68}, "rev-vdW-DF2": {"core_hours": 17.03}, "optB88-vdW": {"core_hours": 17.76}, "HSE06-D3(BJ)": {"core_hours": 102.84, "card_hours": 0.01}, "ωB97M-V": {"core_hours": 305.04, "card_hours": 0.01}, "searches, and other runs": {"core_hours": 233.9, "card_hours": 0.22}}}